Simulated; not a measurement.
{"formula": "CoPt6Ge", "space_group": "Fmmm", "property": "Bader charges", "method": {"name": "r²SCAN, with Bader's analysis of the density", "program": "our DFT code", "known_error": "In our tests on over 100 crystals, our DFT code's and VASP's mean charges of an element differed by 0.01 e in the median, and by about 0.3 e at most, in perchlorates, where our DFT code's match a calculation with all the electrons."}, "notes": ["Sites are numbered by element in the order of the structure's list, and are given only where an element's atoms differ by 0.05 e or more.", "A Bader charge is not an oxidation state: in a salt it's usually smaller, and in an alloy it also counts how the atoms share the space.", "Our own script averages the atoms' charges, and gives any maximum of the density on a bond between two like atoms of a non-metal or metalloid to those atoms.", "Electrons between the atoms, as in an electride, count as an atom's unless the density has a maximum there.", "The values leave out spin–orbit coupling.", "The remaining notes are on the crystal's structure and ground state.", "r²SCAN puts the magnetic metals Cr, Fe and Co too low in energy beside many of their compounds, so one that has been made can seem unstable, most of all where that element is among its competing phases.", "r²SCAN can give a metal moments that are too large, or that the real one lacks, and can choose the wrong order."], "values": {"mean_charges_e": {"Co": 0.67, "Pt": -0.24, "Ge": 0.77}, "charges_of_unlike_sites_e": {"Pt1": -0.11, "Pt2": -0.31}, "mean_basin_volumes_Å3": {"Co": 9.8, "Pt": 16.2, "Ge": 11.5}}, "structure": {"cell": {"a": 5.462, "b": 7.179, "c": 12.111}, "sites": [["Co", "4a", 0, 0, 0], ["Pt", "8i", 0, 0, 0.2474], ["Pt", "16j", 0.25, 0.25, 0.1154], ["Ge", "4b", 0, 0, 0.5]], "relaxed_in": "r²SCAN", "starting_structure": "a calculated one from the Alexandria database"}, "ground_state": {"method": "r²SCAN", "program": "our DFT code", "energy_above_hull_meV_per_atom": 112, "magnetic_order": "antiferromagnetic"}, "run_times": {"this_property": ["Our DFT code, r²SCAN single point with Bader charges (16 atoms, 512 k-points, spin-polarised): 37 s on 16 vCPUs (AMD EPYC)."]}}